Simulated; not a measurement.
{"property": "capture of carriers at a defect's level", "host": "α-quartz SiO₂", "formula": "SiO2", "space_group": "P3_221", "defect": "Hf on a site of Si next to S on a site of O", "symbol": "Hf_Si–S_O", "level": "(+3/+2)", "method": "Every value is calculated by DFT, and not measured, in our plane-wave PAW DFT code. Each is under its method's name: the screened hybrid HSE06; DD-r²SCAN, which is r²SCAN with a share of 1/ε∞ = 0.417 of unscreened exact exchange; the middle-range hybrid HISS; or plain r²SCAN, whose gap is too narrow. The cell has 144 sites, on r²SCAN's lattice, with one mean-value k-point and smooth cutoffs centred on 510 eV (HSE06 and HISS) and 540 eV (DD-r²SCAN and r²SCAN). Each charge's start came from a search of many sites, shapes and spins in r²SCAN and HSE06, on an earlier build. HSE06 relaxed those starts. To find two states that a downhill path joins, one charge's structure is then given the other charge and relaxed. Each method relaxed both states at those spins, and followed each along the line through the minima, with closed shells kept unpolarised. Lower electronic states were searched for at both minima's structures, and not at the other points. The points take a looser SCF tolerance than the default, which moved a test's energy by under 0.2 meV. Where the carrier leaves its orbital on the defect, the difference of the two curves is extended as a straight line. Levels have Kumagai and Oba's correction (Phys. Rev. B 89, 195205), and count from that method's own band edges. The ions beyond the cell are added, as a second vibration that a point charge displaces, to the relaxation energies, Huang–Rhys factors, light, barriers and cross-sections. Cross-sections follow Alkauskas, Yan and Van de Walle (Phys. Rev. B 90, 075202), on each method's anharmonic curves. All take HSE06's electron–phonon coupling with the bands within 26 meV of the edge, uncorrected for the cell's charge, and a point charge's Sommerfeld factor at HSE06's harmonic mean mass. That analysis is by our own code. There is no spin–orbit coupling, dispersion term, vibrational entropy or narrowing of the gap by vibrations.", "lab_check": {"result": "This kind missed most of the marks that were set before it was compared with measurements. Only its levels passed. The figures are HSE06's, mostly for Si, Ge and GaN, and no gate oxide or silicon nitride was checked.", "levels": "Passed in HSE06 and DD-r²SCAN, and missed in the other two. 55 of 57 were found, and missed by 0.13 eV on average (10% of the gap), and by up to 0.67. DD-r²SCAN's missed by 0.13, HISS's by 0.18 and r²SCAN's by 0.28. Differences within a host missed by 0.14 eV, which is 90% of their mean size, though those over 0.2 eV had the right sign in 93% of pairs. The only three in oxides (Ga₂O₃ and ZnO) were all about 0.4 eV too shallow (34 to 71% of their depth). HSE06's gaps of GaN and AlN are 8% too narrow, and the other hybrids' 5 to 16% too wide. Oxides' gaps may be further off.", "relaxation_energies": "Missed. 20 were too large by 0.17 eV on average (53% of the measured mean), as an offset and not a factor, and the other hybrids' were larger still. In GaN about 0.07 eV of that comes from how the measured ones are defined. Changes within a host were good to 28%, and those over 0.1 eV had the right sign in 96% of pairs. Ten phonon energies were 37% too low, largely as they leave out the ions beyond the cell.", "light": "Missed. All 16 energies were too low, by 0.45 eV on average (17%; DD-r²SCAN's missed by 12% and HISS's by 11%) and by up to 1.3 in ZnO, though changes over 0.2 eV within a host all had the right sign. Ten widths in GaN were within 11% on average, but their order was unreliable.", "cross_sections": "Missed badly. 30 of 44 got a value. The 16 that release under three times their relaxation energy were off by a median factor of 10, and by up to 10⁵. The other 14 were off by a median factor of about 6,000, and by up to 10¹⁰ or more, nearly all too low, as were all 7 at attractive centres.", "barriers": "Missed. The cross-sections' own had a value for only 11, which missed by 0.02 eV on average, or as much as their size. Of the 16 classical barriers on the curves, 8 were under 0.1 eV, and the rest were 0.12 to 2.3 eV. So a high barrier or a small cross-section here doesn't show that the real capture is slow."}, "known_error": "A random sample, of 69 levels of 25 defects, was repeated in HSE06 in a cell about twice as large, at one k-point. In gaps over 2 eV the levels moved by 0.3% of the gap on average, the relaxation energies by 1.5% of their mean and the barriers by 5% of theirs. In narrower gaps those were 1.3%, 7% and 27%, the last mostly in a few cases. Cross-sections typically moved under twofold, but at worst by over 10⁵ (in Ge). By the later, fuller set of those repeats, about one in nine distances between the minima, and one in seven Huang–Rhys factors, moved by 10% or more. Searching 26 crossings in all coordinates changed their barriers by about 20% of their mean, and lowered 5 by over 0.1 eV. In a small cell, VASP's HSE06 repeated 172 sums of the two relaxation energies to 0.3% of their mean in the wider gaps, and to 0.5% in the narrower. In one more it ended in another electronic state, and was 55% higher. A barrier that rests on an extended curve is rough. Searching 61 defects again, with three times the random moves, found a lower state at 7 of their 183 stable charges (4%).", "definitions": "Q is the mass-weighted distance along the straight line from the higher charge's minimum (x = 0) to the lower's (x = 1). A charge's relaxation energy is its energy at the other's structure above its own minimum. Its phonon energy is from the cell's curvature along Q about that minimum, and its Huang–Rhys factor counts the phonons in its relaxation. A barrier on the curves is the least classical energy at which the two states meet, with the carrier at its band's edge. Tunnelling or a crossing off the line can make a real activation energy far lower, and a repulsive centre's field adds to it. Marcus's is (released − λ)²/4λ, for the mean relaxation energy λ, where the two are within twofold. A capture is inverted if it releases more than the final charge's relaxation energy. Light's energies are vertical ones, between the level and that band's edge. They're given where they lie in the gap and both charges keep the carrier on the defect, and don't show that it glows. A width is at half height, for a Gaussian. It takes one vibration along the line for all those in the cell, and so is narrower than they would give wherever soft and stiff ones both take part. A cross-section is for direct capture by many phonons alone, into one final structure, and is the coefficient over √(3kT/m), with the density-of-states mass. It leaves out capture through excited or hydrogen-like states, other vibrations, Auger capture and light, so a real one can be far larger. The carrier is taken to be in its band, though many oxides trap holes by themselves. A host's atom between the sites, with an empty site beside it, has sometimes just swung aside by about 1 Å, with its bonds whole. A small v is a vacancy.", "notes_with_values_in_HSE06_unless_they_name_another_method": ["Some of these results are doubtful; see the notes after them."], "band_gap_eV": {"HSE06": 7.82, "DD-r²SCAN": 10.58, "HISS": 8.97, "r²SCAN": 6.61}, "level_above_valence_band_eV": {"HSE06": 1.12, "DD-r²SCAN": 2.77, "HISS": 1.77, "r²SCAN": 0.27}, "distance_between_the_minima_u½Å": {"HSE06": 13.14, "DD-r²SCAN": 13.76, "HISS": 13.53, "r²SCAN": 12.88}, "longest_move_of_an_atom_Å": {"HSE06": 0.73, "DD-r²SCAN": 0.73, "HISS": 0.73, "r²SCAN": 0.75}, "part_of_each_relaxation_energy_from_ions_beyond_the_cell_eV": 0.33, "states": [{"charge": 3, "net_spin_μB": 1, "structure_in_HSE06": "One Hf lies between the sites, with 6 O at 1.89 to 2.58 Å. One S lies between the sites, with 1 O at 1.58 Å and 1 Si at 2.34 Å. A 4-fold site of Si is empty, 2.18 Å from the Hf and 1.69 Å from the S. Those two atoms are 3.84 Å apart.", "relaxation_is_a_rough_one_from_an_extended_curve_in": "r²SCAN", "relaxation_energy_eV": {"HSE06": 1.95, "DD-r²SCAN": 2.11, "HISS": 2.09, "r²SCAN": 1.73}, "phonon_energy_meV": {"HSE06": 22, "DD-r²SCAN": 22, "HISS": 22, "r²SCAN": 21}, "Huang_Rhys_factor": {"HSE06": 78.0, "DD-r²SCAN": 85.0, "HISS": 83.0, "r²SCAN": 68.0}}, {"charge": 2, "net_spin_μB": 0, "structure_in_HSE06": "One Hf lies between the sites, with 5 O at 1.85 to 2.27 Å and 1 S at 3.21 Å. One S lies between the sites, with 1 O at 1.81 Å, 1 Si at 2.26 Å and 1 Hf at 3.21 Å. A 2-fold site of O is empty, 3.16 Å from the Hf and 1.07 Å from the S. A 4-fold site of Si is empty, 1.62 Å from the Hf and 1.63 Å from the S. The two empty sites are 1.62 Å apart. Those two atoms are 3.21 Å apart.", "relaxation_energy_eV": {"HSE06": 1.49, "DD-r²SCAN": 1.58, "HISS": 1.54, "r²SCAN": 1.48}, "phonon_energy_meV": {"HSE06": 23, "DD-r²SCAN": 23, "HISS": 23, "r²SCAN": 23}, "Huang_Rhys_factor": {"HSE06": 53.0, "DD-r²SCAN": 56.0, "HISS": 55.0, "r²SCAN": 53.0}}], "electron_capture": {"reaction": "Hf_Si–S_O(+3) + e⁻ → Hf_Si–S_O(+2)", "centre": "attractive", "energy_released_eV": {"HSE06": 6.7, "DD-r²SCAN": 7.81, "HISS": 7.2, "r²SCAN": 6.33}, "barrier_on_the_curves_eV": {"HSE06": "over 2.5", "DD-r²SCAN": "over 2.5", "HISS": "over 2.5", "r²SCAN": "over 2.5"}, "Marcus's_barrier_eV": {"HSE06": "over 2.5", "DD-r²SCAN": "over 2.5", "HISS": "over 2.5", "r²SCAN": "over 2.5"}, "emitted_light_eV": {"HSE06": 5.21, "DD-r²SCAN": 6.23, "HISS": 5.66, "r²SCAN": 4.85}, "its_width_at_0_K_eV": {"HSE06": 0.49, "DD-r²SCAN": 0.49, "HISS": 0.49, "r²SCAN": 0.49}, "absorbed_light_that_frees_the_carrier_eV": {"DD-r²SCAN": 9.91}, "doubts_on_the_cross_section": "In HSE06 the capture releases over three times its relaxation energy, where one vibration gives far too little, and other routes usually take over. An attractive centre often captures much faster through its hydrogen-like states.", "direct_multiphonon_cross_section_at_300_K_cm²": {"HSE06": "under 1e-24", "DD-r²SCAN": "under 1e-24", "HISS": "under 1e-24", "r²SCAN": "under 1e-24"}, "in_HSE06": {"coupling_eV_per_u½Å": 0.0013, "coupling_taken_at": "Hf_Si–S_O(+2)", "Sommerfeld_factor_at_300_K": 76.0}}, "hole_capture": {"reaction": "Hf_Si–S_O(+2) + h⁺ → Hf_Si–S_O(+3)", "centre": "repulsive", "energy_released_eV": {"HSE06": 1.12, "DD-r²SCAN": 2.77, "HISS": 1.77, "r²SCAN": 0.27}, "barrier_on_the_curves_eV": {"HISS": 0.04}, "Marcus's_barrier_eV": {"HSE06": 0.05, "DD-r²SCAN": 0.12, "HISS": 0.0, "r²SCAN": 0.28}, "emitted_light_eV": {"DD-r²SCAN": 0.67}, "its_width_at_0_K_eV": {"DD-r²SCAN": 0.51}, "absorbed_light_that_frees_the_carrier_eV": {"HSE06": 2.61, "DD-r²SCAN": 4.35, "HISS": 3.31, "r²SCAN": 1.76}, "no_cross_section": "No usable electron–phonon coupling was obtained."}, "agreement_between_methods": {"the_level_lies": {"in the gap's lower half": "HSE06, DD-r²SCAN, HISS and r²SCAN"}, "the_lower_barrier_on_the_curves_is": {"the hole's": "HSE06, DD-r²SCAN, HISS and r²SCAN"}, "the_electron's_capture_is": {"inverted": "HSE06, DD-r²SCAN, HISS and r²SCAN"}, "the_hole's_capture_is": {"not inverted": "HSE06, HISS and r²SCAN", "inverted": "DD-r²SCAN"}, "range_of_λ_among_the_hybrids_as_percent_of_its_mean": 7}, "atoms_in_HSE06": {"orbital_that_takes_the_carrier": "By Löwdin's projections at x = 0.43 and one k-point, which can make like atoms differ, it has 74% on S1 (mostly p) and 12% on O1 (mostly p), and 0% on the half of the atoms that is furthest from the defect.", "bonds_and_near_distances_that_change_most_Å_from_+3_to_+2": ["O1–Hf1 3.494 → 2.171", "O4–Hf1 2.206 → 3.411", "Hf1–S1 3.840 → 3.211", "O5–Hf1 2.575 → 3.029", "O1–S1 1.578 → 1.806", "O4–Si1 1.689 → 1.589"], "columns": "atom | place at x = 0, in Å from the defect's middle | move to x = 1, in Å | moments at x = 0 and 1, in μB | Bader charges likewise", "nearest_atoms": ["Hf1 | 0.95 1.64 0.66 | -0.54 -0.45 0.14 | 0.01 0.00 | 2.75 2.74", "S1 | -0.91 -1.43 -0.73 | 0.05 0.00 0.16 | 0.68 0.00 | 0.62 -0.14", "O1 | -1.00 -1.25 0.83 | 0.16 0.69 0.18 | 0.17 0.00 | -1.37 -1.33", "O2 | 1.60 -0.15 0.60 | 0.25 0.13 -0.03 | 0.00 0.00 | -1.44 -1.45", "O3 | -0.49 1.47 -0.55 | 0.06 0.12 -0.25 | 0.02 0.00 | -1.44 -1.43", "O4 | 2.43 2.67 -0.62 | 0.23 0.28 -0.45 | 0.00 0.00 | -1.62 -1.68", "O5 | 2.38 0.92 2.67 | 0.14 -0.21 0.24 | 0.00 0.00 | -1.66 -1.68", "Si1 | 2.54 4.18 0.12 | -0.10 -0.15 -0.05 | 0.00 0.00 | 3.34 3.34"]}, "curves_in_HSE06": {"columns": "x | Q in u½Å | the cell's energy in eV above its own minimum, of Hf_Si–S_O(+3) | of Hf_Si–S_O(+2). Brackets mark a point that the curve leaves out, as one charge's electrons are changing their state there or before it, and a dash one that wasn't obtained.", "points": ["-0.39 | -5.17 | 2.667 | 4.511", "-0.31 | -4.11 | 1.452 | 3.176", "-0.22 | -2.93 | 0.634 | 2.213", "-0.15 | -1.98 | 0.256 | 1.709", "0.00 | 0.00 | 0.000 | 1.160", "0.14 | 1.88 | 0.144 | 0.984", "0.29 | 3.75 | 0.450 | 0.926", "0.43 | 5.63 | 0.775 | 0.850", "0.57 | 7.51 | 1.030 | 0.683", "0.71 | 9.39 | 1.197 | 0.424", "0.86 | 11.26 | 1.341 | 0.145", "1.00 | 13.14 | 1.615 | 0.000", "1.15 | 15.13 | 2.353 | 0.304", "1.21 | 15.84 | 2.819 | 0.627", "1.29 | 16.91 | (3.821) | 1.454", "1.36 | 17.85 | – | 2.670"]}, "host_crystal": {"primitive_cell_Å": ["4.9192 0.0000 0.0000", "-2.4596 4.2602 0.0000", "0.0000 0.0000 5.4160"], "supercell_matrix": [[-2, 1, 0], [-2, -3, 0], [2, 1, 2]], "nearest_image_Å": 13, "means_over_directions_in_r²SCAN": {"optical_permittivity": 2.4, "static_permittivity": 4.5, "mean_longitudinal_optical_phonon_meV": 124}, "masses_of_one_band_and_valley_in_HSE06": {"electron": {"density_of_states": 0.49, "harmonic_mean": 0.49}, "hole": {"density_of_states": 4.2, "harmonic_mean": 3.0}}}, "notes_on_the_results": {"notes_with_values_in_HSE06_unless_they_name_another_method": ["In Hf_Si–S_O(+3), Hf has left its site.", "This Hf_Si–S_O(+2) lies 0.27 eV above the lowest that was found at that charge, and so is metastable. The level between the two charges' lowest states is at 0.85 eV from the valence band's edge.", "In Hf_Si–S_O(+2), Hf has left its site.", "In Hf_Si–S_O(+2), S has left its site.", "The search for starts, in HSE06 or r²SCAN, met a state well under its own lowest Hf_Si–S_O(+2), at this charge or another, in which the host had rearranged further or another defect had formed. That state wasn't taken as a start.", "In HSE06, DD-r²SCAN, HISS and r²SCAN the charge correction of Hf_Si–S_O(+3) is large or fits poorly, so the level is less sure.", "In HSE06, DD-r²SCAN, HISS and r²SCAN an atom moves by over 0.6 Å, so one straight vibration describes the change only roughly.", "A level that involves a strongly relaxed state can depend on the cell. "]}, "run_times": ["HSE06 relaxation and search for lower electronic states in our DFT code, 4 runs (144 atoms): 22 to 47 s each on one H100.", "HSE06 in our DFT code: both charges' relaxations, the points of both curves, and the searches for lower electronic states (144 atoms): 159 s on one H100.", "HSE06 relaxation of the perfect supercell, and band edges in the primitive cell, in our DFT code (144 atoms): 15 s on one H200.", "HSE06 electron–phonon couplings with the band edges in our DFT code (144 atoms): 122 s on one H100.", "DD-r²SCAN in our DFT code: both charges' relaxations, the points of both curves, and the searches for lower electronic states (144 atoms): 259 s on one H100.", "DD-r²SCAN relaxation of the perfect supercell, and band edges in the primitive cell, in our DFT code (144 atoms): 14 s on one H200.", "HISS in our DFT code: both charges' relaxations, the points of both curves, and the searches for lower electronic states (144 atoms): 217 s on one H100.", "HISS relaxation of the perfect supercell, and band edges in the primitive cell, in our DFT code (144 atoms): 24 s on one H200.", "r²SCAN in our DFT code: both charges' relaxations, the points of both curves, and the searches for lower electronic states (144 atoms): 791 s on 32 vCPUs (AMD EPYC 9755).", "r²SCAN relaxation of the perfect supercell, and band edges in the primitive cell, in our DFT code (144 atoms): 10 s on 32 vCPUs (AMD EPYC)."]}